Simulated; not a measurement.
{"formula": "BN", "space_group": "P6_3/mmc", "property": "point defect", "of": {"defect": "P on N's site"}, "method": {"name": "HSE06 supercell at one k-point, with the atoms relaxed from where r²SCAN+rVV10 left them after a search in PBEsol, and corrected for its size, with r²SCAN+rVV10's changes of energy in a larger supercell of 200 atoms", "program": "VASP 6.6.1, with our DFT code for the band gap and the permittivities, and pydefect 0.10.1 for the correction", "known_error": "This sort of defect wasn't checked systematically, but donors' levels deeper than 0.1 eV were 0.3 eV from measured ones on average, and anion vacancies' 0.5 eV; it binds localised holes less deeply than our study in r²SCAN, by up to 2 eV in the widest gaps; those tests had no larger supercell and no relaxation in the hybrid."}, "notes": ["Charges from +2 to −2 were calculated, in a supercell of 96 atoms whose images lie 9.9 Å apart. There, at one mean-value k-point, away from Γ, VASP relaxed 13 defect structures with PBEsol, and then, with r²SCAN+rVV10, the best at each charge that the defect held. A relaxation stops, often at its first step in the second functional, once it is predicted to gain under 4 meV more in the first or 8 meV in the second, and that gain is counted. One that runs out of steps may have up to 50 meV left. The size correction (after Kumagai and Oba) uses a static permittivity of 3.2 to 6.3 by axis.", "An electron that might trap itself beside it wasn't sought. Only the nearest neighbours are listed, so longer bonds may be left out.", "The remaining notes are on the crystal's structure and ground state.", "The gap in r²SCAN+rVV10 is typically 20 to 30% too narrow, by our tests."], "caution": "Some of these results are doubtful; see the notes after them.", "values": {"host_band_gap_eV": 5.52, "stable_charges": [1, 0, -1, -2], "transition_levels": [{"charges": "+1/0", "above_valence_band_eV": 0.49, "below_conduction_band_eV": 5.03}, {"charges": "0/-1", "above_valence_band_eV": 4.9, "below_conduction_band_eV": 0.62}, {"charges": "-1/-2", "above_valence_band_eV": 5.5, "below_conduction_band_eV": 0.02}], "capture_of_a_carrier": {"charge_before": -1, "captures": "hole", "zero_phonon_line_eV": 4.9, "relaxation_energy_eV": 0.64, "mean_phonon_energy_meV": 84, "huang_rhys_factor": 7.6, "classical_barrier_to_nonradiative_capture_eV": 7.05, "emission_peak_if_radiative_eV": 4.26, "emission_width_at_300_K_eV": 0.57}}, "structure": {"cell": {"a": 2.501, "c": 6.526}, "sites": [["B", "2c", "1/3", "2/3", 0.25], ["N", "2d", "1/3", "2/3", 0.75]], "relaxed_in": "r²SCAN+rVV10", "starting_structure": "a measured one from the Crystallography Open Database"}, "ground_state": {"method": "r²SCAN+rVV10", "program": "our DFT code", "energy_above_hull_meV_per_atom": 0, "magnetic_order": "none"}, "notes_on_the_results": {"notes": ["VASP then relaxed the perfect cell and six of the defect's structures in HSE06, on the same lattice but without dispersion forces. The perfect cell's atoms hardly moved. The valence-band top is the perfect cell's highest level, moved by r²SCAN's step from its k-point to the true top, and the gap of 5.5 eV is HSE06's by our DFT code.", "With r²SCAN+rVV10, VASP also relaxed the states that are stable or nearly so in a larger supercell, of 200 atoms whose images lie 12.5 Å apart, and corrected them likewise. That changed their energies by −0.05 eV at +1, −0.08 eV at 0, −0.09 eV at −1 and −0.15 eV at −2. HSE06 wasn't run in that cell, and its energies at those charges are given the same changes.", "As the Fermi level rises through the gap, the defect's charge goes from +1 to 0, then −1, then −2. (+1/0) lies 0.49 eV above the valence-band top and 5.03 eV below the conduction-band bottom. (0/−1) lies 4.90 eV above the valence-band top and 0.62 eV below the conduction-band bottom. (−1/−2) lies 5.50 eV above the valence-band top and 0.02 eV below the conduction-band bottom.", "Counting from the valence-band top, the study from r²SCAN+rVV10's energies, in the same gap, has (+1/0) at 0.72 eV; (0/−1) at 4.86 eV; (−1/−2) at 5.47 eV. That study's energy at a charge of +1 isn't plain r²SCAN's, whose self-interaction tends to spread a carrier. The trapped hole's energy is taken from its orbital, as calculated in the same structure without that carrier.", "At a charge of 0, it has 3 B at 1.81 Å, where N had 3 B at 1.44 Å, and lies 0.9 Å off the site. At a charge of −1, with one unpaired electron and 57% of the atoms' spin on four B, it has 4 B at 1.84 to 2.11 Å, where N had 3 B at 1.44 Å, and lies 1.1 Å off the site. At a charge of +1, with one unpaired electron and 45% of the atoms' spin on one P, it has 3 B at 1.82 Å, where N had 3 B at 1.44 Å, and lies 1.0 Å off the site. At a charge of −2, it has 4 B at 1.85 to 1.98 Å, where N had 3 B at 1.44 Å, and lies 1.2 Å off the site.", "At a charge of +2 it can rearrange, but the best such structure that was found misses being stable by 0.72 eV where it comes nearest: it has 3 B at 1.84 Å, where N had 3 B at 1.44 Å, and lies 1.1 Å off the site.", "The defect's own relaxation in HSE06 gained 0.06 eV at +2, 0.02 eV at +1, 0.02 eV at 0, 0.02 eV at −1 and 0.02 eV at −2. With self-interaction taken out, the study in r²SCAN traps a hole 0.72 eV from the valence-band top, at a charge of +1. Methods can differ by half an eV or more on such a carrier, even on one structure.", "At a charge of −1 the defect can capture a hole from the valence-band top, which frees 4.90 eV. The atoms then move, by 1.8 amu^½ Å in mass-weighted distance, and give 0.64 eV to phonons, so the emission peaks at 4.26 eV. Of that relaxation, 0.12 eV is the correction for the cell's size, mostly for the ions' polarisation beyond it. The motion and its forces are only those within the cell. By the forces that set off that motion, the phonons' mean energy is 84 meV, and so the Huang–Rhys factor is 7.6. That makes the band 0.55 eV wide at half its height in the cold, and 0.57 eV at 300 K. The two states' parabolas cross 7.0 eV up, which is the classical barrier to capture without light. Any error in HSE06's gap passes into these energies. Stiff modes rule the phonons' mean energy, so the Huang–Rhys factor is a lower bound. In our one test, HSE06 put the emission of C in GaN 0.6 eV too low.", "At a charge of −2 at least one starting structure didn't settle, or rearranged the whole cell, and is left out. That near the conduction-band bottom, and at so high a charge, (−1/−2) may not lie in the gap at all, given the error of the correction for the cell's size.", "HSE06 often makes so wide a gap too narrow, by a few tenths of an eV or, in the widest, by over 2 eV, so levels may lie further from one edge or both than is given, and one just inside the true gap may be missed."]}, "run_times": {"this_property": ["Our DFT code, r²SCAN single point, 2 runs (4 atoms): 3 s (324 k-points) and 7 s (1,350 k-points) on 4 vCPUs.", "Our DFT code, r²SCAN single point with band energies, 4 runs (4 atoms): from 2 s (720 k-points, bands at 4 k-points) to 4 s (324 k-points, bands at 140 k-points) on 4 vCPUs, summing to 12 s.", "Our DFT code, HSE06 single point with band energies (4 atoms, 192 k-points, bands at 6 k-points): 12 s on 16 vCPUs (AMD EPYC).", "Our DFT code, r²SCAN DFPT Γ-point phonons, permittivity and Born charges with their ground state (4 atoms, 324 k-points, 324-point k-mesh for the density and further k-points of its own for the field's response): 8 s on 4 vCPUs (Intel Xeon 6975P-C).", "pydefect, finite-size charge corrections, 29 runs: 2 to 12 s each on 4 vCPUs, summing to 80 s.", "Its runs, timed or not, include those on the perfect crystal, and the semilocal search for the defect's structures."]}}